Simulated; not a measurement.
{"formula": "MnNi5Rh4", "space_group": "C2/m", "property": "magnetic ground state among collinear orders", "method": {"name": "r²SCAN", "program": "dft", "known_error": "On metals of V to Ni other than oxides and halides in our tests, it told rightly whether a magnet has a net moment or is an antiferromagnet in 82 of 96, made strong magnets' net moments 14% too large on average, and gave moments to 13 of 22 that have no magnetic order. Its competing phases and elements may have used any of our builds. Put on one zero, their energies agreed within 0.13 meV per atom in nine of ten, but about one magnetic run in fifty ended in another state."}, "notes": ["The moments are spins alone, and a site's is that within a sphere whose radius is about 0.4 of its atom's shortest bond.", "A label such as Ni1 counts that element's sites, in the structure's order.", "Moments that are too large can reverse the polarisation's sign, as they do in iron.", "In our tests r²SCAN made most magnetic metals' net moments too large, a few by over half. A weak moment can be several times too large, and even a large one may not be real."], "caution": "Some of these results are doubtful; see the notes after them.", "structure": {"cell": {"a": 13.252, "b": 3.668, "c": 5.192, "beta": 101.78}, "sites": [["Mn", "2a", 0, 0, 0], ["Ni", "2c", 0, 0, 0.5], ["Ni", "4i", 0.1992, 0, 0.5998], ["Ni", "4i", 0.4002, 0, 0.2047], ["Rh", "4i", 0.2015, 0, 0.1037], ["Rh", "4i", 0.4005, 0, 0.6863]], "relaxed_in": "r²SCAN", "starting_structure": "a calculated one from the Alexandria database"}, "values": {"magnetic_order": "ferromagnetic", "kind_of_order_is_decided_in_this_method": true, "net_moment_μB_per_formula_unit": 10.73, "magnetisation_T": 1.01, "site_moments_μB": {"Mn": 3.66, "Ni1": 0.91, "Ni2": 0.96, "Ni3": 0.88, "Rh1": 0.73, "Rh2": 0.7}, "spin_polarisation_at_fermi_level_percent": -27, "list_of_orders": [{"order": "parallel spins", "energy_meV_per_magnetic_atom": 0}, {"order": "parallel spins on Mn with Ni1, Ni2, Ni3, Rh1 and Rh2 opposed", "energy_meV_per_magnetic_atom": 13.1}, {"order": "spins opposed in none of the Mn–Mn pairs at 3.66 Å, none at 5.20 Å and half at 6.88 Å", "energy_meV_per_magnetic_atom": 13.3}, {"order": "spins opposed in none of the Mn–Mn pairs at 3.66 Å, none at 5.20 Å and all at 6.88 Å", "energy_meV_per_magnetic_atom": 29}, {"order": "spins opposed in all of the Mn–Mn pairs at 3.66 Å, none at 5.20 Å and half at 6.88 Å", "energy_meV_per_magnetic_atom": 48}]}, "ground_state": {"method": "r²SCAN", "program": "dft", "energy_above_hull_meV_per_atom": 58}, "notes_on_the_results": {"notes": ["By their coarse meshes of k-points, the list's energies can be several meV off.", "The polarisation is averaged over about 0.1 eV, and is negative since it favours the minority spin.", "This is the lowest state found from nine collinear starts. The list's distances and energies, per Mn or Ni atom, are from rougher runs with fewer k-points, on the structure relaxed from parallel spins. With the two compared states relaxed and with the full k-points, the best other state of short period (spins opposed in none of the pairs at 3.66 Å, none at 5.20 Å and all at 6.88 Å) lies 21 meV per Mn or Ni atom higher. An order that turns over less often, as with two layers up and two down, or unevenly, as with one spin in four, lies closer to parallel spins, at +10.3 meV per Mn or Ni atom with the full k-points, but isn't counted as the best other state. The list leaves out further states, from +37 up.", "The best other state, which lay at +29 meV per Mn or Ni atom in the rougher runs, has relaxed into a structure that differs from the ground state's by a strain of up to 2.4% and shifts of up to 0.04 Å. A start with parallel spins that is relaxed from there reaches no clearly lower form.", "The ground state leaves out spin–orbit coupling, which is strong on Rh, and can change or remove the moments, and with them the order and any gap."]}}